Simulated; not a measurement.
{"formula": "YAgSnS3", "space_group": "C2/m", "property": "Bader charges", "method": {"name": "r²SCAN, with Bader's analysis of the density", "program": "our DFT code", "known_error": "In our tests on over 100 crystals, our DFT code's and VASP's mean charges of an element differed by 0.01 e in the median, and by about 0.3 e at most, in perchlorates, where our DFT code's match a calculation with all the electrons."}, "notes": ["Sites are numbered by element in the order of the structure's list, and are given only where an element's atoms differ by 0.05 e or more.", "A Bader charge is not an oxidation state: in a salt it's usually smaller, and in an alloy it also counts how the atoms share the space.", "Our own script averages the atoms' charges, and gives any maximum of the density on a bond between two like atoms of a non-metal or metalloid to those atoms.", "The values leave out spin–orbit coupling.", "The remaining notes are on the crystal's structure and ground state.", "r²SCAN puts Cu's and Ag's filled d levels too high, so such a compound's gap is typically 0.6 to 1.1 eV too narrow, and can close."], "structure": {"cell": {"a": 17.248, "b": 3.907, "c": 8.325, "beta": 104.38}, "sites": [["Ag", "4i", 0.025, 0, 0.7153], ["Y", "4i", 0.3355, 0, 0.4106], ["Sn", "4i", 0.3675, 0, 0.9231], ["S", "2a", 0, 0, 0], ["S", "2d", 0, 0.5, 0.5], ["S", "4i", 0.1713, 0, 0.3559], ["S", "4i", 0.1827, 0, 0.8227]], "relaxed_in": "r²SCAN", "starting_structure": "a calculated one from the Open Quantum Materials Database"}, "values": {"mean_charges_e": {"Ag": 0.38, "Y": 2.01, "Sn": 1.14, "S": -1.18}, "charges_of_unlike_sites_e": {"S1": -0.98, "S2": -1.11, "S3": -1.3, "S4": -1.19}, "mean_basin_volumes_Å3": {"Ag": 19.8, "Y": 14.3, "Sn": 22.7, "S": 26.3}}, "ground_state": {"method": "r²SCAN", "program": "our DFT code", "energy_above_hull_meV_per_atom": 83, "magnetic_order": "none"}, "run_times": {"this_property": ["Our DFT code, r²SCAN single point with Bader charges (12 atoms, 160 k-points): 35 s on 4 vCPUs (Intel Xeon)."]}}